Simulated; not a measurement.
{"formula": "Hf2Pd9Ga", "space_group": "P4/mmm", "property": "orbital make-up of the electronic states", "method": {"name": "r²SCAN, with Löwdin's projections of the states", "program": "our DFT code", "known_error": "In our tests on 61 crystals, our DFT code and VASP agreed within 0.05 eV on a centre and 1 point on a share nine times in ten, but another choice of orbitals often changes a share by 10 to 60% of itself, and typically moves a centre by 0.1 eV, or by 0.3 for an early metal's d and 0.7 for a metal's p."}, "notes": ["Our DFT code projects the states on free atoms' orbitals, made orthogonal by Löwdin's method, and our own script averages over energy, so counts and shares are approximate.", "A shell's centre is the mean energy of the middle 80% of its filled states, over all its element's atoms, and its marks are the means around their 10% and 90% points. Its count includes its share of the bonds, so a formally empty shell has one too.", "Energies are from the Fermi level, and states are counted down to −12 eV, or −17 for Hf 5d, Ga 4s and Ga 4p. A shell may have gaps between its marks, so its centre is a mean and needn't be a level. Weight in a distant band can pull a mark far out, and the centre too.", "Densities of states are of both spins, and are converged to about 5%, except beside narrow peaks and in dips. Those at the Fermi level are averaged over about 0.1 eV, so beside a steep edge they take in its tail.", "The rest of the states lies in shells that aren't named, such as most elements' outer s, or in no orbital, as between the atoms. Most metals' empty p shells aren't projected on, so their neighbours' counts and shares take in part of that weight.", "These states are calculated without spin–orbit coupling, which would split Hf 5d."], "structure": {"cell": {"a": 3.961, "c": 11.797}, "sites": [["Hf", "2g", 0, 0, 0.3274], ["Pd", "1c", 0.5, 0.5, 0], ["Pd", "2e", 0, 0.5, 0.5], ["Pd", "2h", 0.5, 0.5, 0.3313], ["Pd", "4i", 0, 0.5, 0.1633], ["Ga", "1a", 0, 0, 0]], "relaxed_in": "r²SCAN", "starting_structure": "a calculated one from the Alexandria database"}, "values": {"filled_shells": {"Hf 5d": {"electrons_per_atom": 2.7, "centre_eV": -3.2, "lower_mark_eV": -5.2, "upper_mark_eV": -0.8}, "Pd 4d": {"electrons_per_atom": 9.3, "centre_eV": -3.0, "lower_mark_eV": -4.9, "upper_mark_eV": -1.1}, "Ga 4s": {"electrons_per_atom": 1.3, "centre_eV": -6.15, "lower_mark_eV": -8.3, "upper_mark_eV": -0.9}, "Ga 4p": {"electrons_per_atom": 1.9, "centre_eV": -3.85, "lower_mark_eV": -5.7, "upper_mark_eV": -1.1}}, "states_at_the_fermi_level_per_eV_per_atom": 0.21, "mean_states_per_eV_per_atom_in_ranges_from_the_fermi_level": {"−1.5 to 0 eV": 0.91, "−0.3 to 0 eV": 0.49, "0 to 0.3 eV": 0.13, "0 to 1.5 eV": 0.17}, "shares_at_the_fermi_level_percent": {"Pd 4d": 41, "Hf 5d": 21, "Ga 4p": 5, "Ga 4s": 2, "the rest": 30}, "states_at_the_fermi_level_per_eV_per_atom_of_its_element": {"Hf 5d": 0.27, "Pd 4d": 0.12, "Ga 4s": 0.059, "Ga 4p": 0.14}}, "ground_state": {"method": "r²SCAN", "program": "our DFT code", "energy_above_hull_meV_per_atom": 1, "magnetic_order": "none"}, "notes_on_the_results": {"notes": ["Within 1.5 eV of the Fermi level the density of states, per eV and atom and averaged over about 0.1 eV, is highest (1.35) at the lower end of that range. Within 1.5 eV of the Fermi level it is lowest (0.071) at +0.40 eV."]}, "run_times": {"this_property": ["Our DFT code, r²SCAN single point with density of states (12 atoms, 243 k-points, 1,734-point k-mesh for the density of states): 16 s on 16 vCPUs (AMD EPYC)."]}}